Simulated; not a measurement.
{"material": "amorphous Zr₃₇Hf₂₇Ti₁₉La₁₇ oxide", "nominal_atomic_percent": {"Hf": 9.26, "La": 5.83, "O": 65.69, "Ti": 6.52, "Zr": 12.69}, "how_its_cells_were_made": "The learned potential PET-MAD-S 1.6 cooled 6 melts of about 102 atoms (starting temperature 4300 to 4500 K) at 94 to 99 K/ps, with its pressure corrected to DFT's, to 45% of their starting temperature, and then to 300 K in a few ps. VASP, in r²SCAN+rVV10 without spin, then relaxed each glass's atoms and volume at 0 K. Springs kept the hot anions from pairing. So fast a quench leaves more disorder than a real glass has, and the composition may really crystallise or unmix.", "cell": "Number 2 of 6. One cell's values scatter about the glass's.", "atoms_in_the_cell": {"Hf": 10, "La": 6, "O": 67, "Ti": 6, "Zr": 13}, "structure": {"method": "A learned potential's quench, last relaxed in r²SCAN+rVV10 by our DFT code.", "cubic_cell_side_angstrom": 10.936, "positions_angstrom": {"Hf": [[8.41, 1.6, 10.82], [0.48, 5.21, 1.96], [2.93, 2.36, 10.76], [4.14, 5.4, 9.96], [7.82, 4.1, 6.66], [5.06, 10.2, 6.11], [0.96, 6.94, 9.36], [4.84, 2.55, 5.15], [5.44, 10.87, 10.87], [6.04, 2.81, 1.58]], "La": [[3.27, 0.21, 2.77], [10.66, 5.88, 5.46], [10.65, 10.42, 4.16], [8.33, 5.26, 9.76], [3.65, 4.91, 2.85], [10.38, 1.41, 7.85]], "O": [[3.97, 3.5, 8.97], [5.3, 6.84, 10.91], [2.17, 5.2, 9.72], [0.17, 6.86, 0.56], [4.27, 9.4, 10.14], [6.63, 9.38, 5.03], [9.36, 7.88, 5.76], [0.88, 8.09, 5.68], [3.46, 2.66, 3.61], [10.9, 10.52, 6.46], [7.0, 6.1, 5.9], [10.43, 6.54, 3.09], [1.2, 6.07, 7.41], [9.81, 9.14, 0.14], [6.78, 2.27, 3.52], [5.24, 1.19, 6.78], [3.92, 0.91, 9.51], [6.71, 9.25, 10.51], [3.39, 5.42, 6.78], [10.11, 7.77, 8.74], [6.6, 1.1, 9.7], [7.03, 0.87, 1.32], [3.49, 9.62, 7.34], [7.78, 6.79, 2.58], [5.12, 0.56, 4.34], [1.62, 0.72, 4.25], [8.04, 9.27, 2.35], [9.89, 1.08, 1.15], [2.27, 6.35, 1.72], [6.15, 9.54, 7.69], [5.53, 5.69, 8.5], [3.69, 9.36, 4.81], [1.67, 8.76, 10.6], [9.71, 2.77, 9.73], [8.57, 2.25, 6.22], [3.07, 2.81, 6.18], [8.79, 9.53, 7.52], [0.3, 9.21, 2.14], [4.51, 1.46, 1.08], [1.54, 3.59, 0.86], [8.17, 7.26, 0.19], [7.36, 7.46, 8.51], [8.35, 4.27, 4.54], [9.22, 0.15, 9.65], [5.44, 9.78, 1.9], [7.35, 3.39, 8.52], [2.91, 6.77, 4.58], [4.28, 3.93, 0.54], [1.37, 8.58, 8.05], [6.01, 4.61, 2.36], [1.23, 4.44, 3.73], [9.18, 5.22, 7.32], [9.99, 4.4, 0.87], [0.61, 3.38, 6.49], [7.38, 3.35, 0.3], [1.43, 2.72, 9.22], [4.95, 7.52, 6.64], [5.29, 7.1, 3.04], [1.96, 0.72, 0.71], [5.09, 4.72, 4.74], [3.37, 7.25, 8.88], [10.43, 2.23, 4.14], [2.96, 8.82, 2.27], [5.74, 3.64, 6.71], [0.9, 0.1, 9.24], [8.53, 0.41, 4.18], [10.68, 5.22, 9.43]], "Ti": [[8.67, 2.29, 4.39], [0.19, 3.78, 10.38], [5.16, 5.64, 6.61], [1.56, 8.07, 1.33], [3.8, 7.99, 3.68], [10.6, 8.8, 7.04]], "Zr": [[2.1, 4.09, 7.72], [0.08, 10.75, 0.17], [2.64, 10.01, 9.09], [6.87, 10.76, 3.22], [2.68, 7.57, 6.68], [6.42, 7.93, 1.34], [8.55, 8.98, 9.51], [6.89, 5.58, 3.82], [5.35, 8.04, 8.92], [7.51, 8.22, 6.54], [5.56, 2.32, 8.41], [1.51, 2.67, 4.72], [9.44, 7.82, 1.72]]}}, "density": {"method": "The volume that VASP's r²SCAN+rVV10 gave after the learned potential's quench.", "known_error": "It was 4% from the measured density (root mean square) in 45 oxide glasses and dense films.", "g_per_cm3": 6.56}, "thermal_conductivity": {"method": "Calculated by the harmonic theory of Allen and Feldman, in r²SCAN+rVV10 without spin, by our plane-wave PAW DFT code. That relaxed the cell's atoms again at its volume, to 0.003 eV/Å, and found its force constants by perturbation theory, at 500 eV and Γ. They were interpolated to 4×4×4 wavevectors, with the long-ranged forces of the Born charges. A mode's diffusivity sums its couplings to the others by the heat flux, and we gave that sum's delta function a Gaussian's standard deviation of 1.1 meV, which is four spacings of the lower half of the modes. The modes have Bose–Einstein statistics, and the structure is frozen at every temperature. Anharmonicity, the long free paths of sound waves, any electrons' heat and a film's interfaces are left out.", "known_error": "It usually reads low, and it failed its check on films. For about 55 bulk oxide glasses at room temperature, it gave a median 0.8 of the measured value, and 0.65 to 1.1 for eight in ten. About a quarter of those were measured as diffusivities, which we multiplied by our own heat capacities. For 19 oxide and nitride films the median was 0.8 too, but that range was 0.5 to 1.6, and it predicted the changes between one laboratory's films no better than assuming none. In–Zn and In–Ga–Zn oxides read 0.45 to 0.75, and no oxide of Hf or Zr could be checked. Other temperatures are nearly unchecked, and the cold values can be much lower still, as Si₃N₄'s was at 100 K.", "cautions": ["Some of these results are doubtful; see the notes after them."], "at_300_k_w_per_m_k": 0.862, "along_x_y_and_z_at_300_k_w_per_m_k": [0.92, 0.87, 0.795], "by_temperature_w_per_m_k": {"100 K": 0.413, "150 K": 0.583, "200 K": 0.709, "250 K": 0.798, "300 K": 0.862, "400 K": 0.94, "500 K": 0.983, "600 K": 1.01}, "notes_on_the_results": {"cautions": ["In this cell, some interpolated modes away from Γ are imaginary, and are left out."]}}, "dielectric_response": {"method": "Perturbation theory in r²SCAN+rVV10 by our DFT code, on a shifted 2×2×2 mesh, with the ions' part from the harmonic modes at Γ. One soft mode can dominate that part in a cell.", "known_error": "These weren't themselves checked against measurements. In 356 oxide cells both constants were a median 2% above those of a method in VASP, whose static constant erred by about 25% against measured oxides. That one was 1.6 to 1.8 times too high for five of nine films with much La or Zr, and only 0.4 to 0.6 of the four highest measured constants, those of Nb₂O₅, SrTa₂O₆, LaLuO₃ and a bismuth borate.", "electronic_dielectric_constant": 4.59, "static_dielectric_constant": 26.2, "mean_born_charges_e": {"Hf": 4.89, "La": 4.41, "O": -2.51, "Ti": 4.47, "Zr": 5.07}}, "run_times": ["r²SCAN+rVV10 relaxation, perturbation theory with a field and Allen–Feldman sums in our DFT code (102 atoms): 808 s on 16 vCPUs (AMD EPYC)."]}